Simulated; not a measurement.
{"formula": "MnCoB3", "space_group": "Cmcm", "property": "surface energy and work function", "of": {"face": "(1 3 1)", "termination": "CoB3, with Mn at 0.26 Å beneath it as cut"}, "method": {"name": "r²SCAN on a slab", "program": "dft", "known_error": "In our r²SCAN tests on four faces of Fe and Ni, work functions were 0.25 to 1.0 eV too low, and Fe's mean surface energy matched measurement; other magnets' are untested."}, "notes": ["The slab was started in the crystal's magnetic order, and no other was tried at the face.", "The surface stress is rough: in our test on one face of a metal, it went from 0.8 to 1.9 N/m with the mesh and the thickness.", "The moments are sizes, for each element's outermost atoms, however deep those lie. Each is within a sphere whose radius is about 0.4 of its atom's shortest bond, so a change in that bond at the face changes the value by that alone.", "The cut breaks 30.8 Mn–B (2.27 to 2.36 Å), 15.4 Co–B (2.04 to 2.15 Å), 12.8 Mn–Mn (2.96 to 2.99 Å), 7.7 B–B (1.73 to 1.77 Å), 5.1 Co–Co (2.62 to 2.64 Å) and 5.1 Mn–Co (2.73 Å) bonds per nm², for the two new faces together.", "The slab is bare and stoichiometric. A learned potential (PET-OMat) chose its cut and starting positions, from which r²SCAN relaxed it. A reconstruction may have been missed, and no other thickness was tried.", "The remaining notes are on the crystal's structure and ground state.", "r²SCAN puts the magnetic metals Cr, Fe and Co too low in energy beside many of their compounds, so one that has been made can seem unstable, most of all where that element is among its competing phases.", "r²SCAN can give a metal moments that are too large, or that the real one lacks, and can choose the wrong order."], "values": {"surface_energy_J_per_m2": 1.91, "work_function_eV": 5.01, "tensile_surface_stress_averaged_over_directions_N_per_m": 4.4, "outer_atoms_move_out_from_slab_middle_A": {"B": -0.05, "Co": -0.18}, "moment_within_spheres_of_topmost_atoms_μB": {"Co": 0.95, "Mn": 2.92}, "their_moment_within_spheres_in_the_crystal_μB": {"Co": 0.47, "Mn": 2.59}}, "structure": {"cell": {"a": 2.955, "b": 17.491, "c": 2.979}, "sites": [["Mn", "4c", 0, 0.0741, 0.25], ["Co", "4c", 0, 0.7953, 0.25], ["B", "4c", 0, 0.3756, 0.25], ["B", "4c", 0, 0.4749, 0.25], ["B", "4c", 0, 0.679, 0.25]], "relaxed_in": "r²SCAN", "starting_structure": "a calculated one from the Alexandria database", "slab": {"atoms": 120, "thickness_A": 11.8, "surface_cell": {"a": 8.39, "b": 9.35, "gamma": 83.3}}}, "ground_state": {"method": "r²SCAN", "program": "dft", "energy_above_hull_meV_per_atom": 28, "magnetic_order": "antiferromagnetic"}, "run_times": {"this_property": ["The learned potential PET-OMat, first guess at the structure, which DFT may not use (20 atoms): 10 s on 4 vCPUs (AMD EPYC).", "The learned potential PET-OMat, screening and relaxations of candidate slabs, 4 runs: from 70 s (at most 96 atoms, 1 face) to 3.6 min (at most 170 atoms, 6 faces) on 16 vCPUs (AMD EPYC), summing to 9.2 min.", "r²SCAN relaxation in a fixed cell (120 atoms, 20 k-points, spin-polarised, cell with vacuum, 8 steps): 11 s on one H100 GPU.", "r²SCAN single point, 2 runs (spin-polarised): 3.0 min (20 atoms, 1,386 k-points) and 11 min (120 atoms, 42 k-points, cell with vacuum) on 16 vCPUs.", "r²SCAN relaxation in a fixed cell, 2 runs (spin-polarised, cell with vacuum): 46 s (40 atoms, 91 k-points, 4 steps) and 96 s (80 atoms, 35 k-points, 5 steps) on 16 vCPUs.", "r²SCAN single point, 4 runs (spin-polarised): from 55 s (20 atoms, 1,540 k-points) to 1.8 min (80 atoms, 70 k-points, cell with vacuum) on 16 vCPUs, summing to 5.3 min.", "Together these used 8.3 vCPU-hours and 11 s of an H100.", "These runs were for 3 cuts of its faces together."]}}